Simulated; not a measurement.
{"formula": "Eu2O2Br", "space_group": "C2/m", "property": "magnetic moments under pressure", "method": {"name": "r²SCAN, from cells of slightly less and more volume with the shape and atoms relaxed, at 0 K", "program": "dft", "known_error": "In our tests of r²SCAN on three strongly magnetic metals, the net moment's fall with pressure was within 12% of the measured one in two of them, but three times too small in YFe₂, and in 29 crystals whose d ln m/d ln V was 1 or more, another meta-GGA found no magnetic order in half, and typically differed by a factor of two in the rest."}, "notes": ["The remaining notes are on the crystal's structure and ground state.", "A real form can lie above another if it is made at high pressure or temperature. DFT can also misrank two forms, as r²SCAN puts rutile above anatase, and hcp Co above bcc.", "r²SCAN can make the volume of a compound of divalent Eu 5% too small. It also binds trivalent Eu too weakly, by about 0.6 eV for each Eu atom beyond its usual error, in our test against measurement.", "r²SCAN can choose the wrong magnetic order in a metal."], "caution": "The crystal's structure or ground state is in some doubt; see the notes after the results.", "values": {"log_moment_slope_with_log_volume": 0.02, "hydrostatic_bulk_modulus_GPa": 55.1}, "structure": {"cell": {"a": 12.841, "b": 3.979, "c": 9.668, "beta": 122.85}, "sites": [["Eu", "4i", 0.0448, 0, 0.3029], ["Eu", "4i", 0.3404, 0, 0.9462], ["O", "4i", 0.1473, 0, 0.9253], ["O", "4i", 0.45, 0, 0.8154], ["Br", "4i", 0.3297, 0, 0.3767]], "relaxed_in": "r²SCAN", "starting_structure": "a calculated one from the Materials Project"}, "ground_state": {"method": "r²SCAN", "program": "dft", "energy_above_hull_meV_per_atom": 39, "magnetic_order": "ferromagnetic", "kind_of_order_is_decided_in_this_method": false}, "notes_on_the_results": {"notes": ["With 2% less and more volume (steps of 0.02 in ln V), and the shape and atoms relaxed, in the same magnetic order, the pressure changes by +1.16 and −1.05 GPa, which is a bulk modulus of 55.1 GPa. Each 1% of volume changes a by 0.31%, b by 0.25% and c by 0.45%, and the angles too.", "The integral of the spin density's size, which is 2.67 μB per atom, changes by −0.03% when squeezed and by +0.03% when stretched, so d ln m/d ln V is 0.02. The net moment doesn't change.", "The remaining notes are on the crystal's structure and ground state.", "The crystal lies 39 meV per atom above another structure of this formula, one built by analogy with a form of Tm₂O₂Te, in space group P-3m1.", "Its Eu has a moment of about 6 μB, which marks it as trivalent, or nearly so. The real trivalent ion has no moment in its ground state, since its orbital moment, which is left out here, cancels its spin. r²SCAN also puts its one empty majority-spin 4f level at or just above the Fermi level, which closes any real gap or makes it far too narrow.", "The magnetic order is undecided, since the lowest states are too close to rank with confidence.", "r²SCAN puts europium's filled 4f states too high, which often closes a gap, and then makes its magnetic order unreliable. In that functional the crystal's electrons nearly fill whole bands, so the real one may well be a semiconductor."]}, "run_times": {"this_property": ["r²SCAN relaxation in a fixed cell, 9 runs (10 atoms, 432 k-points, spin-polarised): from 36 s (1 step) to 78 s (4 steps) on 16 vCPUs (AMD EPYC), summing to 8.9 min."]}}